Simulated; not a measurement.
{"formula": "CdH2Se2O8", "space_group": "P2_1/c", "property": "spin–orbit splittings at the band edges", "method": {"name": "r²SCAN with spin–orbit coupling", "program": "dft", "known_error": "In our tests on 11 semiconductors with no atom heavier than tellurium, r²SCAN's split-off energies were typically 5% under the measured ones (in Carrier and Wei, arXiv:cond-mat/0403409), while its gaps are usually too narrow, and its spin splittings have had only one test against measurement (Sakano et al., arXiv:1205.3005)."}, "notes": ["The bands, and so the gap, were made self-consistent with spin–orbit coupling, with no atom moved.", "The crystal has an inversion, which with time reversal keeps every level twofold, so no band's spins are split.", "Coordinates of k are in the reciprocal axes of the conventional cell.", "The remaining notes are on the crystal's structure and ground state.", "The gap in r²SCAN is typically 20 to 30% too narrow, by our tests."], "values": {"r²SCAN_gap_without_the_coupling_eV": 3.63, "r²SCAN_gap_with_the_coupling_eV": 3.63, "valence_top_at": "zone-boundary point k = (0.5, 0.5, −0.5)", "conduction_bottom_at": "Γ", "valence_spin_splitting_meV": 0, "valence_spin_splitting_coefficient_α_eV_Å": 0, "conduction_spin_splitting_meV": 0, "conduction_spin_splitting_coefficient_α_eV_Å": 0}, "structure": {"cell": {"a": 7.038, "b": 10.537, "c": 10.18, "beta": 110.2}, "sites": [["Cd", "4e", 0.1323, 0.0278, 0.3041], ["H", "4e", 0.2936, 0.0344, 0.9057], ["H", "4e", 0.3187, 0.7189, 0.6965], ["Se", "4e", 0.1253, 0.1802, 0.9864], ["Se", "4e", 0.3423, 0.5761, 0.1522], ["O", "4e", 0.083, 0.1723, 0.1326], ["O", "4e", 0.0747, 0.6425, 0.6502], ["O", "4e", 0.193, 0.6022, 0.9923], ["O", "4e", 0.2105, 0.5207, 0.2455], ["O", "4e", 0.2205, 0.1842, 0.466], ["O", "4e", 0.3059, 0.0653, 1.0012], ["O", "4e", 0.4354, 0.7222, 0.2201], ["O", "4e", 0.4587, 0.5095, 0.8255]], "relaxed_in": "r²SCAN", "starting_structure": "a calculated one from the Materials Cloud three-dimensional crystals database, as copied in the data set Massive Atomic Diversity"}, "ground_state": {"method": "r²SCAN", "program": "dft", "energy_above_hull_meV_per_atom": 11, "magnetic_order": "none"}, "notes_on_the_results": {"notes": ["Without the coupling, neither edge is a threefold level that lies clear of the other bands, so no split-off energy is given."]}, "run_times": {"this_property": ["r²SCAN+SOC single point with band energies (52 atoms, 20 k-points, with a search for the band edges over many further k-points): 54 s on 16 vCPUs (AMD EPYC)."]}}